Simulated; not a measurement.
{"formula": "Ag4AuO4", "space_group": "I4/m", "property": "relaxed structure and formation energy", "method": {"name": "r²SCAN", "program": "our DFT code", "known_error": "On oxides and halides in our tests, it missed measured formation enthalpies by 0.07 eV per atom and volumes by 1% on average. Its competing phases and elements may have used any of our builds. Put on one zero, their energies agreed within 0.13 meV per atom in nine of ten, but about one magnetic run in fifty ended in another state."}, "notes": ["A learned potential took the relaxation's first steps, and DFT finished it. No distortion of lower symmetry was looked for, except any that an order of spins or orbitals brings, so the crystal may be unstable against one.", "The values with spin–orbit coupling rest on a further run, with no atom moved. All the others leave it out. In our tests on six compounds, our DFT code and VASP differed by 0.01 eV per atom on average in the coupling's effect on the formation energy.", "The hull is built from a list of measured and predicted phases of these elements, in the same method. Most of those were relaxed by a learned potential and then loosely by DFT, which in a few left the potential's cell as it was.", "In our tests the cohesive energies of 22 transition metals missed by 0.4 eV per atom on average, and a compound carries its elements' errors in proportion.", "The states at the Fermi level are averaged over about 0.1 eV.", "The formation energy is relative to fcc Ag, fcc Au and O₂ molecules.", "Our list of phases has no other structure of this formula, so none was compared."], "values": {"formation_energy_eV_per_atom": -0.13, "energy_above_hull_meV_per_atom": 53, "cohesive_energy_eV_per_atom": 3.05, "band_gap_eV": 0.0, "states_at_fermi_level_per_eV_per_atom": 0.44, "unenhanced_sommerfeld_coefficient_mJ_per_K2_per_mol_of_atoms": 1.04, "density_g_per_cm3": 9.36, "volume_Å3_per_atom": 13.65, "magnetic_order": "none", "formation_energy_with_spin_orbit_eV_per_atom": -0.142, "band_gap_with_spin_orbit_eV": 0.0, "states_at_fermi_level_with_spin_orbit_per_eV_per_atom": 0.44, "dimensions_of_bonding": 3, "is_polar": false, "nearest_neighbours_Å": {"Au–O": 2.02, "Ag–O": 2.23}, "neighbours": {"Ag": "5 O at 2.23 to 2.64 Å, 2 Ag at 3.00 Å and 2 Au at 3.07 Å", "Au": "4 O at 2.02 Å and 8 Ag at 3.07 Å", "O": "1 Au at 2.02 Å and 5 Ag at 2.23 to 2.64 Å"}, "lowest_mixture_of_other_formulas": [{"formula": "AgAuO2", "space_group": "P2_1/c", "share_of_atoms": 0.444, "formation_energy_eV_per_atom": -0.224, "structure_is_from": "the Materials Project"}, {"formula": "Ag2O", "space_group": "Pn-3m", "share_of_atoms": 0.333, "formation_energy_eV_per_atom": -0.148, "structure_is_from": "the Materials Project"}, {"formula": "AgO", "space_group": "P2_1/c", "share_of_atoms": 0.222, "formation_energy_eV_per_atom": -0.156, "structure_is_from": "the Materials Project"}], "energy_above_that_mixture_meV_per_atom": 53}, "structure": {"cell": {"a": 7.434, "c": 4.446}, "sites": [["Ag", "8h", 0.2255, 0.4208, 0], ["Au", "2a", 0, 0, 0], ["O", "8h", 0.0675, 0.7368, 0]], "relaxed_in": "r²SCAN", "before_relaxation": {"source": "a calculated one from the Alexandria database", "space_group": "I4/m", "cell": {"a": 7.635, "c": 4.478}, "sites": [["Ag", "8h", 0.2251, 0.4164, 0], ["Au", "2a", 0, 0, 0], ["O", "8h", 0.0636, 0.7388, 0]]}}, "notes_on_the_results": {"notes": ["Through its 5 O, Ag shares edges with 7 Ag and 1 Au, and corners with 6 Ag (Ag–O–Ag 70 to 174°) and 3 Au. Through its 4 O, Au shares edges with 4 Ag, and corners with 12 Ag.", "No lower state came from starting with parallel or opposed spins."]}, "run_times": {"relaxation_and_ground_state": ["The learned potential PET-MAD, first guess at the structure, which DFT may not use (9 atoms): 15 s on 4 vCPUs (AMD EPYC).", "Our DFT code, r²SCAN single point, 8 runs (9 atoms): from 7 s (256 k-points, light settings) to 28 s (256 k-points, spin-polarised, light settings) on 4 vCPUs, summing to 1.9 min.", "Our DFT code, r²SCAN single point, 4 runs (18 atoms, 128 k-points, spin-polarised, light settings): 9 to 19 s each on 16 vCPUs, summing to 51 s.", "Our DFT code, r²SCAN relaxation (9 atoms, 320 k-points, 6 steps): 9 s on 16 vCPUs (AMD EPYC).", "Our DFT code, r²SCAN single point with band energies (9 atoms, 360 k-points, bands at 282 k-points): 8 s on 16 vCPUs (AMD EPYC).", "Our DFT code, r²SCAN single point with density of states (9 atoms, 192 k-points, 1,536-point k-mesh for the density of states): 11 s on 16 vCPUs (AMD EPYC).", "Our DFT code, r²SCAN+SOC single point with density of states (9 atoms, 192 k-points, 1,536-point k-mesh for the density of states): 20 s on 16 vCPUs (AMD EPYC).", "Together these used 35 vCPU-minutes."]}}